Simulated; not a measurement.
{"step": "Rh(acac)(CO)2* → Rh(CH3C(O)CHC(CH2)O)(CO)2* + H*", "covered_by": "NH*, 9 in the cell, or 5.7 a nm²", "abbreviations": {"acac": "acetylacetonate, C5H7O2"}, "face": "Rh(111)", "about": "Part of a network of reactions for the thermal atomic layer deposition of Rh on itself. The slab was cut from the crystal at rev-vdW-DF2's lattice (a = 3.811 Å), and is 6.6 Å thick, with its lowest 50% of atoms held. In rev-vdW-DF2's tests of this slab with Cl, CO and an adatom, a finer k-mesh than the energies' moved an energy of adsorption by up to 0.01 eV (0.6%), a wider cell (where the site was the same) by 0.04 eV (2.1%), and more held layers by 0.06 eV (3.0%), where the percentages are of those energies' mean size. The clean slab has no moment in rev-vdW-DF2, but r²SCAN+rVV10 has a magnetic state that is 3 meV an atom lower, which isn't used.", "method": "Plane-wave PAW DFT in our DFT code. rev-vdW-DF2 made the structures and vibrations, from starts that learned potentials proposed, and r²SCAN+rVV10, optB88-vdW and RPBE are single points on those structures. optB88-vdW is close kin to rev-vdW-DF2, so their agreement shows little. RPBE has no dispersion, so it binds large fragments too weakly, to the slab and to each other. A star marks what is adsorbed. Energies are electronic, with no zero-point energy unless they say so. PET-MAD ran with D3 dispersion. The slab is Rh100, with its lowest 50 atoms held, in a cell of 1.57 nm² by 25 Å, with a dipole correction. Its k-mesh is 2×2 shifted for structures and 3×3 for energies, which are extrapolated from a Gaussian smearing of 0.2 eV. Each energy had a search for lower electronic states. rev-vdW-DF2's also tested for a magnet, and the other methods have spin only where it found one. In a bond or a structure the slab's atoms are marked (s) and the layer's (l), and z is from the slab's highest atom under the layer alone. Atoms count as bonded within 1.22 times the sum of their covalent radii plus 0.1 Å, and hollows of different stacking aren't told apart. Wavenumbers are with the slab held still, so by the reduced mass the stretch of a bond to one of its atoms is too low, by up to about half where that atom is much the lighter. The layer is held still too, so the stretch of a heavy atom's bond to one of its light atoms can be several times too low. The layer's copies are spectators, and whatever the equation names is added to them. Every structure has that same count, which stay whole on the slab but are arranged anew, and its energy is taken against the layer alone, as its own search arranged it, which needn't be the lowest way. What is added can squeeze the spectators into the rest of a small cell, which can cost more than on a wide face at this coverage. Only a metal atom that is added, bare or in a complex, may bond to spectators, and not if one of its ligands is their like. Any other bond to one counts as another species, and so as another step. Whether such a layer would form, or last at a process's temperature, isn't tested here. Each reactant and product is at its lowest found, in a cell of its own with the whole layer. But Rh(acac)(CO)2* was sought by landing the free molecule, so a lower form may lie behind a barrier. A path may pass through such a form, and the values still count from the given one.", "the_layer_alone_in_rev-vdW-DF2": {"copies_by_their_bonds": {"N to 3 Rh": 9}}, "search": "The learned potential PET-MAD began 18 scans and 40 guesses with the bonds half made, tried tops in 64 further arrangements of the spectators, and refined the lowest. DFT tried 3 of its lowest paths, and a lower one may exist. Moves between sites, of the spectators too, are taken to be faster than the step.", "known_errors": ["Against 15 barriers of small molecules on Ru, Rh, Ir and NiAl, derived from measurements (three are those of functionals that match molecular beams, one of them RPBE), the mean absolute error was 0.41 eV (46% of the mean size) in rev-vdW-DF2, 0.50 (55%) in r²SCAN+rVV10, 0.35 (39%) in optB88-vdW and 0.16 (18%) in RPBE. On average rev-vdW-DF2 put the 7 from the gas 0.56 eV (77%) too low, the 5 splittings on the surface 0.29 eV (31%) too low and the 3 recombinations 0.28 eV (22%) too high. In rev-vdW-DF2, 29 differences between them of over 0.2 eV (0.87 on average) were 58% off, and 86% had the right sign. So rev-vdW-DF2 missed our pass mark (0.2 eV and 25%, with differences under 50% off and 85% right in sign). RPBE met it. Trends between faces are barely tested. No measured case had a halogen, a precursor or a large ligand, or was on Mo or a silicide.", "In all 26 whole reactions that were checked against tabulated enthalpies (of metal halides, carbonyls and RuO₄), all four methods put the way from the gaseous precursor to the film too far uphill, by a mean 1.6 to 1.9 eV a molecule (47% to 57% of the mean size). Their spread doesn't show this error, and how it's shared among the steps is unknown.", "That check is of clean faces. Among spectators only two values were checked, water's binding among O on Ru and CO's barrier to burning among O on Rh (with 0.44 of a layer, against the measured 0.5), and the mean absolute error was 0.18 eV (20% of the mean size) in rev-vdW-DF2, 0.33 (37%) in r²SCAN+rVV10, 0.18 (21%) in optB88-vdW and 0.27 (30%) in RPBE. These are too few for a pass.", "A lower arrangement may exist. A fragment that is no step's reactant has seldom had such a start.", "Of 161 random states and tops on covered faces, a search twice as long from another seed found one lower by over 0.1 eV for 29 (18%), by 1.12 eV at most, and only a higher one for 25. It found one for 1 of the 2 that had none.", "In 14 random cases with no spin in the narrower cells, VASP's r²SCAN+rVV10 gave the saddles' heights over their two ends within 0.008 eV of this program's on average (1.0% of their mean size), and 0.04 eV at worst."], "outcome": "The top is a saddle that was converged on DFT's forces, with a negative curvature along its mode. DFT relaxations from its two sides gave the structures before and after it. Those could stop at 0.05 eV/Å, so either may be a shelf and no true minimum.", "top_above_the_reactants_eV": {"covered": {"rev-vdW-DF2": 0.72, "r²SCAN+rVV10": 0.53, "optB88-vdW": 0.92, "RPBE": 1.64, "range": "1.11 eV, 117% of their mean size (0.39 eV without RPBE)"}, "clean": {"rev-vdW-DF2": 0.35, "r²SCAN+rVV10": 0.33, "optB88-vdW": 0.43, "RPBE": 0.42}}, "top_above_the_free_molecule_eV": {"covered": {"rev-vdW-DF2": -1.7, "r²SCAN+rVV10": -2.41, "optB88-vdW": -1.61, "RPBE": 1.45, "range": "3.86 eV, 215% of their mean size (0.80 eV without RPBE)", "signs": "differ, but only by RPBE's"}, "clean": {"rev-vdW-DF2": -2.92, "r²SCAN+rVV10": -3.62, "optB88-vdW": -2.84, "RPBE": -0.25}}, "rise_of_the_top_from_the_clean_face_eV": {"rev-vdW-DF2": 1.22, "r²SCAN+rVV10": 1.21, "optB88-vdW": 1.23, "RPBE": 1.7, "range": "0.49 eV, 37% of their mean size (0.02 eV without RPBE)", "signs": "agree"}, "entrance": "PET-MAD pressed the molecule through the layer onto the slab and lifted it off in several ways, and DFT relaxed only the highest point of the lowest one or two, with the height of its centre held and springs that keep its bonds from stretching far, which can raise it. A point whose layer then moved by over 0.8 Å is passed over, so the easiest way in may be lower. It lay 3.1 Å from the slab, and at -0.61 eV against the free molecule in rev-vdW-DF2. So no clear barrier over the gas was seen, but the potential may hide one further in.", "rates": {"about": "By transition-state theory, at kT/h over the highest in free energy of the top and the two sides, with no tunnelling, diffusion or count of equivalent paths. Where two fragments meet, a constant is per site, and is to be multiplied by both coverages. The adsorbate's atoms vibrate harmonically on a rigid slab, with imaginary modes and those under 50 cm⁻¹ raised to that, which understates the entropy of what is loosely bound. They leave out the layer's own vibrations and the entropy of its arrangements. The products apart have no energy here, so no rise to them is counted.", "°C": [200, 300, 400], "forward": {"rev-vdW-DF2_zero_point_change_to_the_top_eV": -0.17, "rev-vdW-DF2_prefactor_over_the_top_at_300_°C_per_s": "2.1e+11", "log10_rate_constant_per_s": {"rev-vdW-DF2": [5.4, 6.5, 7.2], "r²SCAN+rVV10": [7.5, 8.2, 8.7], "optB88-vdW": [3.4, 4.8, 5.8], "RPBE": [-4.3, -1.6, 0.4], "range": [11.8, 9.8, 8.3], "range_without_RPBE": [4.1, 3.4, 2.9]}}, "from_the_gas": {"about": "Of an ideal gas that is trapped at every collision, and then either leaves or takes this step, on 15 sites a nm². It assumes a free way to where the path begins, which may be a ready hole in the layer, so the real chance may be orders of magnitude lower.", "collisions_per_site_and_s_at_10_Pa": [5000.0, 4600.0, 4200.0], "log10_chance_per_collision_if_the_way_in_is_free": {"rev-vdW-DF2": [0.0, 0.0, 0.0], "r²SCAN+rVV10": [0.0, 0.0, 0.0], "optB88-vdW": [0.0, 0.0, 0.0], "RPBE": [-21.8, -19.3, -17.5], "range": [21.8, 19.3, 17.5], "range_without_RPBE": [0.0, 0.0, 0.0]}}}, "in_rev-vdW-DF2": {"apart": {"Rh(acac)(CO)2*": "Rh to 3 Rh; C to 1 Rh (×2)"}, "along_the_path": {"before": {"eV_against_the_top_on_the_structures_mesh": -0.47, "parting_C11–H14_Å": 1.1, "bonded": "Rh to 3 Rh; C to 1 Rh (×3)"}, "top": {"eV_against_the_top_on_the_structures_mesh": 0.0, "parting_C11–H14_Å": 1.41, "bonded": "Rh to 3 Rh; C to 1 Rh (×5); H to 1 Rh"}, "after": {"eV_against_the_top_on_the_structures_mesh": -0.33, "parting_C11–H14_Å": 2.11, "bonded": "Rh to 3 Rh; C to 1 Rh (×4); H to 3 Rh"}}, "at_the_top": {"bonds_to_the_slab_Å": {"Rh1–Rh(s)": [2.59, 2.69, 2.79], "C8–Rh(s)": [2.24], "C10–Rh(s)": [2.54], "C11–Rh(s)": [2.32], "H14–Rh(s)": [1.73], "C16–Rh(s)": [1.96], "C18–Rh(s)": [1.94]}, "own_bonds_Å": {"C2–C6": 1.51, "Rh1–O7": 2.16, "C6–O7": 1.27, "C6–C8": 1.44, "C8–C10": 1.48, "C10–C11": 1.46, "Rh1–O15": 2.11, "C10–O15": 1.29, "Rh1–C16": 2.0, "C16–O17": 1.19, "Rh1–C18": 1.99, "C18–O19": 1.19}, "bader_charge_e": -0.65, "bader_charges_e": {"Rh1": 0.61, "C2": 0.01, "C6": 0.81, "O7": -1.11, "C8": -0.11, "C10": 0.74, "C11": -0.11, "O15": -1.1, "C16": 0.81, "O17": -1.11, "C18": 0.8, "O19": -1.13}, "work_function_eV": {"the_layer_alone": 3.68, "with_it": 3.96}, "wavenumbers_cm-1": "714i 65 72 84 93 109 124 144 152 166 184 215 223 246 251 259 270 284 383 394 405 407 433 446 464 494 538 548 561 649 663 774 865 916 929 987 1004 1042 1047 1150 1222 1331 1361 1391 1402 1412 1435 1474 1539 1720 1766 2930 2976 2998 3033 3045 3064", "to_the_nearest_spectators_Å": ["O7–H(l) 2.32", "H4–H(l) 2.33", "O19–H(l) 2.36"], "structure_Å": "Rh1 0.00 0.00 2.07; C2 -4.14 -0.84 3.39; H3 -4.12 -0.63 4.47; H4 -5.07 -0.44 2.96; H5 -4.10 -1.93 3.25; C6 -2.94 -0.18 2.76; O7 -1.83 -0.79 2.90; C8 -3.10 1.11 2.16; H9 -4.09 1.55 2.34; C10 -2.02 2.11 2.32; C11 -2.38 3.53 2.26; H12 -1.70 4.14 2.87; H13 -3.43 3.77 2.42; H14 -2.01 4.34 1.17; O15 -0.82 1.83 2.71; C16 0.74 -1.85 1.94; O17 1.07 -2.60 2.81; C18 1.82 0.81 2.00; O19 2.49 1.14 2.93; Rh(s) 0.53 -1.65 0.01; Rh(s) -0.85 0.74 -0.25; Rh(s) 1.78 0.74 0.06; Rh(s) -3.46 0.72 -0.02; Rh(s) -2.19 3.09 -0.02; H(l) -2.22 -2.94 2.11; H(l) -6.19 -2.32 2.19; H(l) 4.41 2.28 2.18"}}, "run_times": ["a search for a fragment's layers with the learned potential PET-MAD (162 atoms): 2,649 s on 16 vCPUs (AMD EPYC).", "anneals by molecular dynamics, and relaxations with a learned potential, and not DFT (118 atoms): 111 s on one shared H100.", "relaxations with a learned potential, and not DFT (118 atoms): 1 s on one shared H100.", "rev-vdW-DF2 relaxation of a slab in our DFT code, 4 runs (118 atoms): 83 to 121 s each on 16 vCPUs (AMD EPYC).", "rev-vdW-DF2 single point on a slab in our DFT code, with a search for lower electronic states, 4 runs (118 to 137 atoms): 56 to 1,208 s each on 16 vCPUs (AMD EPYC).", "a search for a fragment's poses with the learned potential PET-MAD (119 atoms): 940 s on 16 vCPUs (AMD EPYC).", "a search for a step's saddles with the learned potential PET-MAD, 2 runs (119 to 137 atoms): 1,053 to 1,678 s each on 16 vCPUs (AMD EPYC).", "a search for a fragment's poses among spectators with the learned potential PET-MAD (137 atoms): 1,206 s on 16 vCPUs (AMD EPYC).", "rev-vdW-DF2 search for a saddle and its ends in our DFT code, with the learned potential PET-MAD choosing the steps (137 atoms): 2,439 s on 16 vCPUs (AMD EPYC).", "r²SCAN+rVV10 single point on a slab in our DFT code, with a search for lower electronic states, 2 runs (118 to 137 atoms): 341 to 597 s each on 16 vCPUs (AMD EPYC).", "optB88-vdW single point on a slab in our DFT code, with a search for lower electronic states, 2 runs (118 to 137 atoms): 131 to 158 s each on 16 vCPUs (AMD EPYC).", "RPBE single point on a slab in our DFT code, with a search for lower electronic states, 2 runs (118 to 137 atoms): 106 to 119 s each on 16 vCPUs (AMD EPYC).", "rev-vdW-DF2 force constants of an adsorbate by finite differences in our DFT code, 4 runs (137 atoms): 1,200 to 1,717 s each on 16 vCPUs (AMD EPYC)."]}